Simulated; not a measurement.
{"series": "Sc(Me-amd)3* → Sc(CH3NC(CH3)NCH2)(Me-amd)2* + H* (Me-amd is N,N'-dimethylacetamidinate, C4H9N2) on Al₃Sc(111)", "what_changes": "the layer that covers the face", "about": "These values are gathered from the members' own records, and the series may have further members that aren't given here. A pair of members is compared in the methods that have both. The methods disagree on it if two put it in opposite orders, each by more than any stated margin, and it's otherwise too close to tell if one is within that margin. Signs are counted likewise. A percentage is null where the mean size is within the margin. Agreement between methods doesn't show that they're right.", "quantities": [{"quantity": "the top above the free molecule, in eV", "methods_and_checks": ["Plane-wave PAW DFT. rev-vdW-DF2 made the structures and vibrations, from starts that learned potentials proposed, and r²SCAN+rVV10, optB88-vdW and RPBE are single points on those structures. optB88-vdW is close kin to rev-vdW-DF2, so their agreement shows little. RPBE has no dispersion, so it binds large fragments too weakly, to the slab and to each other. A star marks what is adsorbed. Energies are electronic, with no zero-point energy unless they say so. PET-MAD ran with D3 dispersion. A covered cell keeps its whole layer, and no barrier to getting through that is counted. Against 15 barriers of small molecules on Ru, Rh, Ir and NiAl, derived from measurements (three are those of functionals that match molecular beams, one of them RPBE), the mean absolute error was 0.41 eV (46% of the mean size) in rev-vdW-DF2, 0.50 (55%) in r²SCAN+rVV10, 0.35 (39%) in optB88-vdW and 0.16 (18%) in RPBE. On average rev-vdW-DF2 put the 7 from the gas 0.56 eV (77%) too low, the 5 splittings on the surface 0.29 eV (31%) too low and the 3 recombinations 0.28 eV (22%) too high. In rev-vdW-DF2, 29 differences between them of over 0.2 eV (0.87 on average) were 58% off, and 86% had the right sign. So rev-vdW-DF2 missed our pass mark (0.2 eV and 25%, with differences under 50% off and 85% right in sign). RPBE met it. Trends between faces are barely tested. No measured case had a halogen, a precursor or a large ligand, or was on Mo or a silicide. That check is of clean faces. Among spectators only two values were checked, water's binding among O on Ru and CO's barrier to burning among O on Rh (with 0.44 of a layer, against the measured 0.5), and the mean absolute error was 0.18 eV (20% of the mean size) in rev-vdW-DF2, 0.33 (37%) in r²SCAN+rVV10, 0.18 (21%) in optB88-vdW and 0.27 (30%) in RPBE. These are too few for a pass."], "members": [{"member": "none", "rev-vdW-DF2": -1.69, "r²SCAN+rVV10": -1.71, "optB88-vdW": -1.81, "RPBE": 1.41}, {"member": "Me-amd*, 4 in the cell, or 2.0 a nm² (Me-amd is N,N'-dimethylacetamidinate, C4H9N2)", "note": "Its own record lists doubts. ", "rev-vdW-DF2": 0.22, "r²SCAN+rVV10": 0.35, "optB88-vdW": -0.15, "RPBE": 3.74}, {"member": "CH3CH(CH2)CH3*, 5 in the cell, or 2.5 a nm² (CH3CH(CH2)CH3 is isobutyl, C4H9)", "rev-vdW-DF2": -0.91, "r²SCAN+rVV10": -0.99, "optB88-vdW": -1.29, "RPBE": 3.59}, {"member": "C2H5*, 7 in the cell, or 3.4 a nm²", "rev-vdW-DF2": -0.38, "r²SCAN+rVV10": -0.36, "optB88-vdW": -0.78, "RPBE": 3.78}, {"member": "CH3*, 14 in the cell, or 6.9 a nm²", "rev-vdW-DF2": 0.63, "r²SCAN+rVV10": 0.68, "optB88-vdW": 0.29, "RPBE": 2.73}, {"member": "H*, 14 in the cell, or 6.9 a nm²", "note": "Its own record lists doubts. ", "rev-vdW-DF2": -0.83, "r²SCAN+rVV10": -0.73, "optB88-vdW": -1.01, "RPBE": 2.37}, {"member": "Sc*, 21 in the cell, or 10.3 a nm²", "note": "Its own record lists doubts.", "rev-vdW-DF2": -6.45, "r²SCAN+rVV10": -6.63, "optB88-vdW": -6.63, "RPBE": -1.78}, {"member": "Al*, 31 in the cell, or 15.3 a nm²", "note": "Its own record lists doubts. ", "rev-vdW-DF2": -1.49, "r²SCAN+rVV10": -1.21, "optB88-vdW": -1.92, "RPBE": 1.58}], "agreement": {"margin": 0.05, "all methods but RPBE": {"on_each_member's_sign": {"agree": 7, "disagree": 1}, "on_each_pair's_order": {"agree": 27, "disagree": 1}}, "all methods": {"on_each_member's_sign": {"agree": 2, "disagree": 6}, "on_each_pair's_order": {"agree": 22, "disagree": 5, "too_close_to_tell": 1}}, "r²SCAN+rVV10 against rev-vdW-DF2": {"on_each_member's_sign": {"agree": 8, "disagree": 0}, "on_each_pair's_order": {"agree": 28, "disagree": 0}, "mean_difference": 0.0375, "mean_absolute_difference_as_percent_of_the_mean_size": 6.8, "mean_absolute_difference_in_changes_between_members_as_percent_of_their_mean_size": 7.5}, "optB88-vdW against rev-vdW-DF2": {"on_each_member's_sign": {"agree": 7, "disagree": 1}, "on_each_pair's_order": {"agree": 27, "disagree": 1}, "mean_difference": -0.3, "mean_absolute_difference_as_percent_of_the_mean_size": 19.0, "mean_absolute_difference_in_changes_between_members_as_percent_of_their_mean_size": 6.2}, "RPBE against rev-vdW-DF2": {"on_each_member's_sign": {"agree": 3, "disagree": 5}, "on_each_pair's_order": {"agree": 23, "disagree": 4, "too_close_to_tell": 1}, "mean_difference": 3.54, "mean_absolute_difference_as_percent_of_the_mean_size": 224.8, "mean_absolute_difference_in_changes_between_members_as_percent_of_their_mean_size": 45.8}}}]}